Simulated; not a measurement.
{"series": "Loss of CF3 from P(CF3)Z2 as a radical, in the gas", "what_changes": "the ligand Z, which stays", "about": "These values are gathered from the members' own records, and the series may have further members that aren't given here. A pair of members is compared in the methods that have both. The methods disagree on it if two put it in opposite orders, each by more than any stated margin, and it's otherwise too close to tell if one is within that margin. Signs are counted likewise. A percentage is null where the mean size is within the margin. Agreement between methods doesn't show that they're right.", "quantities": [{"quantity": "the reaction's enthalpy at 298 K, in kJ/mol", "methods_and_checks": ["Single points, in Gaussian bases, on PBE0-D3(BJ) structures, with shared vibrational and spin–orbit terms. CCSD(T) is in a triple-zeta basis, with MP2's correction to quadruple zeta. A member may never have been made. The check that follows covers only the members that are marked as within it. On 36 measured main-group bond enthalpies (nearly all to H, halogens or alkyls, and none of them to Ga or In), ωB97M-V is off by a mean of 10 kJ/mol (3.1%), and passes the marks that were set beforehand."], "members": [{"member": "PH2(CF3) (Z = H)", "note": "It's within the check.", "ωB97M-V": 311.5, "PBE0-D3(BJ)": 288.1, "r²SCAN-D4": 277.9, "ωB97M(2)": 307.6, "CCSD(T)": 299.6}, {"member": "PMe2(CF3) (Z = Me)", "note": "It's within the check.", "ωB97M-V": 327.9, "PBE0-D3(BJ)": 300.0, "r²SCAN-D4": 292.0, "ωB97M(2)": 324.8, "CCSD(T)": 317.8}, {"member": "P(CF3)3 (Z = CF3, trifluoromethyl)", "note": "It's within the check.", "ωB97M-V": 297.4, "PBE0-D3(BJ)": 270.4, "r²SCAN-D4": 265.7, "ωB97M(2)": 294.3, "CCSD(T)": 286.7}, {"member": "P(CF3)Cl2 (Z = Cl)", "note": "It's within the check.", "ωB97M-V": 274.5, "PBE0-D3(BJ)": 248.2, "r²SCAN-D4": 241.6, "ωB97M(2)": 272.1, "CCSD(T)": 266.2}], "agreement": {"margin": 4.0, "all methods": {"on_each_member's_sign": {"agree": 4, "disagree": 0}, "on_each_pair's_order": {"agree": 6, "disagree": 0}}, "PBE0-D3(BJ) against ωB97M-V": {"on_each_member's_sign": {"agree": 4, "disagree": 0}, "on_each_pair's_order": {"agree": 6, "disagree": 0}, "mean_difference": -26.1, "mean_absolute_difference_as_percent_of_the_mean_size": 8.6, "mean_absolute_difference_in_changes_between_members_as_percent_of_their_mean_size": 8.1}, "r²SCAN-D4 against ωB97M-V": {"on_each_member's_sign": {"agree": 4, "disagree": 0}, "on_each_pair's_order": {"agree": 6, "disagree": 0}, "mean_difference": -33.5, "mean_absolute_difference_as_percent_of_the_mean_size": 11.1, "mean_absolute_difference_in_changes_between_members_as_percent_of_their_mean_size": 7.6}, "ωB97M(2) against ωB97M-V": {"on_each_member's_sign": {"agree": 4, "disagree": 0}, "on_each_pair's_order": {"agree": 6, "disagree": 0}, "mean_difference": -3.12, "mean_absolute_difference_as_percent_of_the_mean_size": 1.0, "mean_absolute_difference_in_changes_between_members_as_percent_of_their_mean_size": 2.6}, "CCSD(T) against ωB97M-V": {"on_each_member's_sign": {"agree": 4, "disagree": 0}, "on_each_pair's_order": {"agree": 6, "disagree": 0}, "mean_difference": -10.2, "mean_absolute_difference_as_percent_of_the_mean_size": 3.4, "mean_absolute_difference_in_changes_between_members_as_percent_of_their_mean_size": 6.5}}}, {"quantity": "the length of the bond that breaks, in Å", "methods_and_checks": ["Relaxed in PBE0-D3(BJ), in the DFT code. On 33 measured gas-phase bond lengths, PBE0-D3(BJ) is off by a mean of 0.009 Å (0.5%), and passes the marks that were set beforehand."], "members": [{"member": "PH2(CF3) (Z = H)", "PBE0-D3(BJ)": 1.882}, {"member": "PMe2(CF3) (Z = Me)", "PBE0-D3(BJ)": 1.881}, {"member": "P(CF3)3 (Z = CF3, trifluoromethyl)", "PBE0-D3(BJ)": 1.899}, {"member": "P(CF3)Cl2 (Z = Cl)", "PBE0-D3(BJ)": 1.909}]}]}